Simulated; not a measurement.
{"formula": "Ta6O13", "space_group": "C2/m", "property": "electric field gradients and quadrupole couplings", "method": {"name": "r²SCAN", "program": "dft", "known_error": "In our tests on 74 crystals, 83 quadrupole couplings of various elements lay typically 10% from the measured ones, and within 25% four times in five, though small ones can be far off."}, "notes": ["The gradients are for atoms at rest. Vzz is the tensor's principal value of largest size. A coupling is the size of eQVzz/h, for the isotope's tabulated quadrupole moment Q (Stone, IAEA, INDC(NDS)-0833, 2021). A site's number counts its element's sites in the structure's order.", "Spin–orbit coupling is left out, which can move the gradients at and beside Ta. In our tests it moved some heavy elements' by next to nothing, and Bi's in Bi₂Se₃ by over half."], "caution": "Some of these results are doubtful; see the notes after them.", "values": {"sites": {"Ta1": {"Vzz_1e21_V_per_m2": 21.9, "asymmetry": 0.23, "isotope": "181Ta", "quadrupole_coupling_size_MHz": 1675, "highest_NQR_line_MHz": 357}, "Ta2": {"Vzz_1e21_V_per_m2": 7.42, "asymmetry": 0.8, "isotope": "181Ta", "quadrupole_coupling_size_MHz": 569, "highest_NQR_line_MHz": 114}, "Ta3": {"Vzz_1e21_V_per_m2": 9.78, "asymmetry": 0.77, "isotope": "181Ta", "quadrupole_coupling_size_MHz": 750, "highest_NQR_line_MHz": 151}, "O1": {"Vzz_1e21_V_per_m2": -1.4, "asymmetry": 0.33, "Vzz_axis": "along c", "isotope": "17O", "quadrupole_coupling_size_MHz": 0.864, "highest_NQR_line_MHz": 0.254}, "O2": {"Vzz_1e21_V_per_m2": -5.09, "asymmetry": 0.72, "Vzz_axis": "along b", "isotope": "17O", "quadrupole_coupling_size_MHz": 3.15, "highest_NQR_line_MHz": 0.873}, "O3": {"Vzz_1e21_V_per_m2": -1.6, "asymmetry": 0.39, "Vzz_axis": "along b", "isotope": "17O", "quadrupole_coupling_size_MHz": 0.991, "highest_NQR_line_MHz": 0.289}, "O4": {"Vzz_1e21_V_per_m2": -0.99, "asymmetry": 0.17, "Vzz_axis": "at 64° to its shortest bond (to Ta)", "isotope": "17O", "quadrupole_coupling_size_MHz": 0.615, "highest_NQR_line_MHz": 0.184}, "O5": {"Vzz_1e21_V_per_m2": 2.14, "asymmetry": 0.69, "Vzz_axis": "along b", "isotope": "17O", "quadrupole_coupling_size_MHz": 1.33, "highest_NQR_line_MHz": 0.369}, "O6": {"Vzz_1e21_V_per_m2": -2.88, "asymmetry": 0.66, "Vzz_axis": "at 88° to its shortest bond (to Ta)", "isotope": "17O", "quadrupole_coupling_size_MHz": 1.78, "highest_NQR_line_MHz": 0.498}, "O7": {"Vzz_1e21_V_per_m2": -3.12, "asymmetry": 0.75, "Vzz_axis": "at 88° to its shortest bond (to Ta)", "isotope": "17O", "quadrupole_coupling_size_MHz": 1.93, "highest_NQR_line_MHz": 0.532}}}, "structure": {"cell": {"a": 12.202, "b": 4.027, "c": 10.54, "beta": 99.92}, "sites": [["Ta", "4i", 0.0951, 0, 0.6262], ["Ta", "4i", 0.1526, 0, 0.9933], ["Ta", "4i", 0.2263, 0, 0.3638], ["O", "2a", 0, 0, 0], ["O", "4i", 0.0725, 0, 0.4204], ["O", "4i", 0.1251, 0, 0.8065], ["O", "4i", 0.1829, 0, 0.1919], ["O", "4i", 0.2632, 0, 0.5896], ["O", "4i", 0.3275, 0, 0.0012], ["O", "4i", 0.401, 0, 0.3804]], "relaxed_in": "r²SCAN", "starting_structure": "a guess, made by putting other elements into another crystal's structure, and relaxing or resizing it with learned potentials"}, "ground_state": {"method": "r²SCAN", "program": "dft", "energy_above_hull_meV_per_atom": 99, "magnetic_order": "none"}, "notes_on_the_results": {"notes": ["At O1, a coarser mesh of k-points changes the gradient by 5%.", "At O6, a coarser mesh of k-points changes the gradient by 5%.", "By Löwdin's projections, O2's p orbital along the axis of Vzz holds 1.75 electrons, and the two across it 1.63 each on average; O6's p orbital along the axis of Vzz holds 1.70 electrons, and the two across it 1.64 each on average; O7's p orbital along the axis of Vzz holds 1.70 electrons, and the two across it 1.62 each on average. These counts move charge from anions to cations, so they compare only between sites with like neighbours, and to about 0.03 electron. In our tests an imbalance of under 0.2 electron followed the gradient poorly.", "At Ta1, Ta2 and Ta3, a coarser mesh of k-points may change the gradient by up to a quarter, or by 0.04 × 10²¹ V/m² where it is small.", "Where the asymmetry is near 1, Vzz's sign and axis say little."]}, "run_times": {"this_property": ["r²SCAN single point with electric field gradients, 2 runs (19 atoms): 16 s (384 k-points) and 26 s (800 k-points) on 16 vCPUs (AMD EPYC).", "r²SCAN single point (19 atoms, 384 k-points): 23 s on 16 vCPUs (AMD EPYC).", "Together these used 17 vCPU-minutes."]}}